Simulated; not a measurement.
{"formula": "Sn3(PO4)2", "space_group": "P2_1/c", "property": "surface energy and band edges", "of": {"face": "(0 0 1)", "termination": "Sn, with O at 0.30 Å beneath it as cut"}, "method": {"name": "r²SCAN on a slab, with HSE06 for the band edges that are marked so", "program": "dft", "known_error": "In our tests on ten faces, ionisation energies were on average 0.4 eV off in HSE06 and 0.8 in r²SCAN, and up to 1.1 and 1.7 too low (MgO), and seven faces' affinities 0.3 and 0.4 eV off on average, and up to 0.9 and 1.2; the surface energy is untested."}, "notes": ["The cut breaks 3.7 Sn–O (2.14 Å) bonds per nm², for the two new faces together.", "The slab is bare and stoichiometric. A learned potential (PET-OMat) chose its cut and starting positions, from which r²SCAN relaxed it, with its middle held. A reconstruction may have been missed.", "The values leave out spin–orbit coupling.", "The remaining notes are on the crystal's structure and ground state.", "The gap in r²SCAN is typically 20 to 30% too narrow, by our tests."], "caution": "Some of these results are doubtful; see the notes after them.", "structure": {"cell": {"a": 11.161, "b": 4.864, "c": 16.607, "beta": 93.48}, "sites": [["Sn", "4e", 0.0242, 0.2188, 0.3654], ["Sn", "4e", 0.3021, 0.7535, 0.7849], ["Sn", "4e", 0.3563, 0.1278, 0.5368], ["P", "4e", 0.1493, 0.694, 0.4753], ["P", "4e", 0.4775, 0.2197, 0.8515], ["O", "4e", 0.0529, 0.6722, 0.9178], ["O", "4e", 0.1241, 0.7353, 0.5644], ["O", "4e", 0.1505, 0.1165, 0.9542], ["O", "4e", 0.2751, 0.6872, 0.9623], ["O", "4e", 0.3713, 0.1473, 0.3031], ["O", "4e", 0.4, 0.7053, 0.179], ["O", "4e", 0.4556, 0.5917, 0.3513], ["O", "4e", 0.4858, 0.1703, 0.4403]], "relaxed_in": "r²SCAN", "starting_structure": "a measured one from the Crystallography Open Database", "slab": {"atoms": 104, "thickness_A": 33.2, "surface_cell": {"a": 4.86, "b": 11.16, "gamma": 90.0}}}, "values": {"surface_energy_J_per_m2": 0.21, "ionisation_energy_eV": 5.99, "electron_affinity_eV": 2.24, "ionisation_energy_hse06_eV": 6.33, "electron_affinity_hse06_eV": 1.98, "gap_at_face_eV": 3.75, "tensile_surface_stress_averaged_over_directions_N_per_m": -0.1, "outer_atoms_move_out_from_slab_middle_A": {"Sn": -0.36}}, "ground_state": {"method": "r²SCAN", "program": "dft", "energy_above_hull_meV_per_atom": 0, "magnetic_order": "none"}, "notes_on_the_results": {"notes": ["The surface stress isn't converged with thickness: a thinner slab gives -0.4 N/m.", "The remaining notes are on the crystal's structure and ground state.", "An estimate puts this formula's other structure higher. It rests on a stored DFT result in the DFT code's r²SCAN+rVV10, shifted by a fit to the scale of the DFT code's r²SCAN. Only the shift depends on a structure that a learned potential relaxed."]}, "run_times": {"this_property": ["The learned potential PET-OMat, first guess at the structure, which DFT may not use (52 atoms): 20 s on 4 vCPUs (AMD EPYC).", "The learned potential PET-OMat, screening and relaxations of candidate slabs, 4 runs: from 3.9 min (at most 128 atoms, 1 face) to 15 min (at most 200 atoms, 5 faces) on 16 vCPUs (AMD EPYC), summing to 40 min.", "r²SCAN relaxation in a fixed cell, 5 runs (cell with vacuum): from 34 s (52 atoms, 8 k-points, 7 steps) to 2.1 min (104 atoms, 8 k-points, 9 steps) on 16 vCPUs (AMD EPYC), summing to 7.7 min.", "r²SCAN single point, 10 runs: from 12 s (52 atoms, 20 k-points) to 66 s (104 atoms, 10 k-points, cell with vacuum) on 16 vCPUs (AMD EPYC), summing to 5.3 min.", "r²SCAN single point with band energies, 3 runs: from 10 s (52 atoms, 15 k-points, bands at 1 k-point) to 2.9 min (156 atoms, 5 k-points, bands at 13 k-points, cell with vacuum) on 16 vCPUs (AMD EPYC), summing to 5.5 min.", "r²SCAN single point with band energies (52 atoms, 6 k-points, bands at 1 k-point): 28 s on 4 vCPUs (AMD EPYC).", "HSE06 single point with band energies (52 atoms, 6 k-points, bands at 5 k-points): 51 s on 32 vCPUs (AMD EPYC).", "HSE06 single point, 2 runs (cell with vacuum): 2.1 min (52 atoms, 6 k-points) and 4.3 min (104 atoms, 3 k-points) on 16 vCPUs (AMD EPYC).", "Together these used 18 vCPU-hours.", "These runs were for 3 cuts of its faces together."]}}